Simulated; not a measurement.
{"formula": "CsKIn2I8", "space_group": "R-3", "property": "effective masses", "method": {"name": "r²SCAN+rVV10 without spin–orbit coupling or phonons, as the bare bands' conductivity masses, averaged over each edge's carriers at 300 K", "program": "The DFT code and BoltzTraP2 26.3.1", "known_error": "We have no test on bands as narrow as its holes', whose masses depend strongly on the functional, and whose real carriers often hop as small polarons, while in our tests the electrons' masses of 12 semiconductors were 8% off HSE06's."}, "notes": ["A carrier's mass is the harmonic mean over directions.", "The distance to the next band is the least at one k-point, among the states within 0.1 eV of the edge.", "Spin–orbit coupling on its heavy atoms can change the masses markedly.", "Spin–orbit coupling splits a degenerate valence top, and can make the holes' density-of-states mass lighter.", "The remaining notes are on the crystal's structure and ground state.", "The gap of a halide in r²SCAN+rVV10 is typically 25 to 35% too narrow, by our tests.", "With spin–orbit coupling a gap in r²SCAN+rVV10 is usually too narrow, so it needn't be nearer the real one than the gap without."], "structure": {"cell": {"a": 7.728, "c": 32.198}, "sites": [["Cs", "3a", 0, 0, 0], ["K", "3b", 0, 0, 0.5], ["In", "6c", 0, 0, 0.2554], ["I", "6c", 0, 0, 0.3399], ["I", "18f", 0.0235, 0.3817, 0.5614]], "relaxed_in": "r²SCAN+rVV10", "starting_structure": "a calculated one from the Alexandria database"}, "values": {"electron_mass_mₑ": 0.68, "electron_masses_by_direction_mₑ": {"in the ab plane": 0.53, "along c": 1.5}, "electron_density_of_states_mass_mₑ": 0.65, "effective_density_of_conduction_states_at_300_K_per_cm3": 1.3e+19, "conduction_bottom_at": "Γ", "distance_to_the_next_conduction_band_eV": 0.26, "hole_mass_mₑ": 3.7, "hole_masses_by_direction_mₑ": {"in the ab plane": 3.5, "along c": 4.3}, "hole_density_of_states_mass_mₑ": 6.6, "effective_density_of_valence_states_at_300_K_per_cm3": 4.2e+20, "valence_top_at": "Γ", "distance_to_the_next_valence_band_eV": 0.0}, "ground_state": {"method": "r²SCAN+rVV10", "program": "dft", "energy_above_hull_meV_per_atom": 13, "magnetic_order": "none"}, "notes_on_the_results": {"notes": ["Two bands meet at the valence top, to within 5 meV."]}, "run_times": {"this_property": ["r²SCAN+rVV10 single point with band energies, 6 runs (12 atoms, 25 k-points): from 8 s (bands at 17 k-points) to 56 s (bands at 320 k-points) on 16 vCPUs (Intel Xeon), summing to 2.9 min.", "BoltzTraP2, band interpolation and Boltzmann transport (12 atoms, 10 bands, 425 irreducible k-points): 17 s on 4 vCPUs (AMD EPYC).", "Together these used 47 vCPU-minutes."]}}